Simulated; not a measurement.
{"material": "β-Al₀.₂₅Ga₁.₇₅O₃/β-Al₀.₇₅Ga₁.₂₅O₃ on β-Ga₂O₃(−201)", "family": "junctions of β-Ga₂O₃'s alloys", "design": {"substrate": "beta-Ga2O3", "face": "-201", "first": "beta-Al0.25Ga1.75O3", "second": "beta-Al0.75Ga1.25O3"}, "junction": "β-Al₀.₂₅Ga₁.₇₅O₃/β-Al₀.₇₅Ga₁.₂₅O₃ on β-Ga₂O₃(−201)", "structure": "β-gallia", "substrate": "β-Ga₂O₃", "face": "(−201)", "method": {"program": "dft", "version": "0.2.0 for most permittivities and relaxations of superlattices", "settings": "PAW at 520 eV. Each layer is relaxed in r²SCAN as a strained bulk crystal. Its band edges are those of a dielectric-dependent hybrid, which is PBE0 with its share of exact exchange set once to the inverse of the layer's electronic permittivity in r²SCAN. r²SCAN adds the shifts from a finer k-mesh and from spin–orbit coupling. The potentials at the atoms of an r²SCAN superlattice line up the two layers, whose middles are held while the interfaces relax, and the barriers are the mean of its two interfaces'."}, "check_against_measurements": {"summary": "The barrier for electrons was compared with 10 measured junctions of β-(Al,Ga)₂O₃ on β-Ga₂O₃ (Bhuiyan et al., 2020, 2021 and 2023; Wakabayashi et al., 2018), each a valence offset from photoemission plus measured gaps, with up to 52% Al, which was rounded to eighths. Its mean error was 0.07 eV in a value and 0.12 eV in a change between two junctions, but nine of the ten come from one laboratory and are uncertain by 0.15 to 0.2 eV, and four are on (100), which isn't offered here since its calculated value depends by up to 0.2 eV on where the alloy's cell is cut. The barrier for holes, on which the type of alignment rests, failed its check, and the face's effect, alloys with In or more Al, other substrates and the gaps are unchecked.", "properties": {"barrier for electrons": {"bar": "met", "least_change_taken_as_resolved": "0.2 eV"}}, "failed": {"barrier for holes": "an error in a change of 0.133 eV, against a bar of 0.06 and 0.125 for predicting no change"}}, "warnings": "An alloy is one small ordered cell, the interfaces are undoped, and the atoms don't vibrate. Whether a layer could be grown, or would relax its strain, separate or take another structure, is untested.", "definitions": "The barrier for electrons is the second layer's conduction edge less the first's, and that for holes is the first's valence edge less the second's. Of the four methods, the last is the result, and the only one that the check against measurements speaks of. The substrate only sets the lattice in the plane. Strain is positive under tension, against a lattice that in an alloy is interpolated linearly between calculated ones.", "barriers_from_the_first_layer_into_the_second_eV": {"r²SCAN": {"electrons": 0.364, "holes": -0.039}, "HSE06": {"electrons": 0.339, "holes": -0.027}, "dielectric-dependent hybrid": {"electrons": 0.402, "holes": 0.083}, "that hybrid with spin–orbit coupling": {"electrons": 0.402, "holes": 0.083}}, "calculated_alignment": "between straddling and staggered, as one barrier is under 0.1 eV", "layers": [{"material": "β-Al₀.₂₅Ga₁.₇₅O₃", "is_an_ordered_model_of_an_alloy": true, "strains_along_the_cell_vectors_in_the_plane_percent": [0.47, 0.53], "principal_strains_in_the_plane_percent": [0.47, 0.53], "strain_along_the_growth_percent": -0.39, "mean_bonds_A": {"Al–O": 1.949, "Ga–O": 1.999, "Ga–O in tetrahedra": 1.846}, "electronic_permittivity_r2scan": 3.67, "share_of_exact_exchange": 0.272, "orbitals_of_the_edges_r2scan": {"valence": {"O 2p": 0.984, "Ga 3d": 0.011}, "conduction": {"O 2s": 0.313, "O 2p": 0.026, "Al 3s": 0.04, "Ga 4s": 0.609, "Ga 4p": 0.011}}, "gap_eV": {"r²SCAN": 3.155, "HSE06": 4.294, "dielectric-dependent hybrid": 5.246, "that hybrid with spin–orbit coupling": 5.247}, "structure_before_relaxing_A": {"symbols": ["O", "O", "O", "O", "O", "O", "O", "O", "O", "O", "O", "O", "Al", "Ga", "Ga", "Ga", "Ga", "Ga", "Ga", "Ga"], "cell": [[14.736743, 0.0, 0.0], [0.0, 3.039, 0.0], [3.402257, 0.0, 4.657351]], "positions": [[3.287746, 0.0, 1.010645], [10.656118, 1.5195, 1.010645], [13.053677, 0.0, 1.024617], [5.685306, 1.5195, 1.024617], [8.211023, 0.0, 1.234198], [15.579395, 1.5195, 1.234198], [9.927978, 0.0, 3.423153], [2.559606, 1.5195, 3.423153], [5.085323, 0.0, 3.632734], [12.453695, 1.5195, 3.632734], [14.851254, 0.0, 3.646706], [7.482883, 1.5195, 3.646706], [5.030906, 0.0, 0.027944], [12.399278, 1.5195, 0.027944], [13.108094, 0.0, 4.629407], [5.739723, 1.5195, 4.629407], [14.720306, 0.0, 1.79308], [7.351934, 1.5195, 1.79308], [3.418695, 0.0, 2.864271], [10.787067, 1.5195, 2.864271]]}, "structure_after_relaxing_A": {"symbols": ["O", "O", "O", "O", "O", "O", "O", "O", "O", "O", "O", "O", "Al", "Ga", "Ga", "Ga", "Ga", "Ga", "Ga", "Ga"], "cell": [[14.736743, 0.0, 0.0], [0.0, 3.039, 0.0], [3.432962, 0.0, 4.652883]], "positions": [[3.368711, 0.0, 0.991434], [10.654506, 1.5195, 1.024085], [13.08203, 0.0, 1.016661], [5.683119, 1.5195, 0.95898], [8.193188, -0.0, 1.232656], [15.615507, 1.5195, 1.220274], [9.892253, -0.0, 3.465422], [2.59702, 1.5195, 3.422], [5.134823, 0.0, 3.61963], [12.437249, 1.5195, 3.636368], [14.863628, -0.0, 3.646356], [7.541167, 1.5195, 3.656634], [5.032664, 0.0, 0.010195], [12.402279, 1.5195, 0.020639], [13.109894, -0.0, 4.644942], [5.801501, 1.5195, 4.635885], [14.74413, 0.0, 1.785835], [7.320147, 1.5195, 1.794078], [3.464988, 0.0, 2.856293], [10.758251, 1.5195, 2.89046]]}}, {"material": "β-Al₀.₇₅Ga₁.₂₅O₃", "is_an_ordered_model_of_an_alloy": true, "strains_along_the_cell_vectors_in_the_plane_percent": [1.42, 1.6], "principal_strains_in_the_plane_percent": [1.42, 1.6], "strain_along_the_growth_percent": -1.12, "mean_bonds_A": {"Al–O": 1.952, "Ga–O": 2.003, "Ga–O in tetrahedra": 1.851}, "electronic_permittivity_r2scan": 3.48, "share_of_exact_exchange": 0.288, "orbitals_of_the_edges_r2scan": {"valence": {"O 2p": 0.984, "Ga 3d": 0.01}, "conduction": {"O 2s": 0.306, "O 2p": 0.051, "Al 3s": 0.138, "Ga 4s": 0.497, "Ga 4p": 0.007}}, "gap_eV": {"r²SCAN": 3.48, "HSE06": 4.606, "dielectric-dependent hybrid": 5.731, "that hybrid with spin–orbit coupling": 5.731}, "structure_before_relaxing_A": {"symbols": ["O", "O", "O", "O", "O", "O", "O", "O", "O", "O", "O", "O", "Al", "Al", "Al", "Ga", "Ga", "Ga", "Ga", "Ga"], "cell": [[14.736743, 0.0, 0.0], [0.0, 3.039, 0.0], [3.354943, 0.0, 4.591424]], "positions": [[3.277479, 0.0, 0.996339], [10.645851, 1.5195, 0.996339], [13.043268, 0.0, 1.010113], [5.674897, 1.5195, 1.010113], [8.198485, 0.0, 1.216727], [15.566856, 1.5195, 1.216727], [9.893202, 0.0, 3.374697], [2.52483, 1.5195, 3.374697], [5.048419, 0.0, 3.581311], [12.41679, 1.5195, 3.581311], [14.814208, 0.0, 3.595085], [7.445836, 1.5195, 3.595085], [5.030622, 0.0, 0.027549], [12.398994, 1.5195, 0.027549], [13.061064, 0.0, 4.563876], [5.692693, 1.5195, 4.563876], [14.70209, 0.0, 1.767698], [7.333718, 1.5195, 1.767698], [3.389597, 0.0, 2.823726], [10.757969, 1.5195, 2.823726]]}, "structure_after_relaxing_A": {"symbols": ["O", "O", "O", "O", "O", "O", "O", "O", "O", "O", "O", "O", "Al", "Al", "Al", "Ga", "Ga", "Ga", "Ga", "Ga"], "cell": [[14.736743, 0.0, 0.0], [0.0, 3.039, 0.0], [3.445136, 0.0, 4.581232]], "positions": [[3.366894, 0.0, 0.989491], [10.685802, 1.5195, 0.977762], [13.026165, -0.0, 0.95332], [5.727219, 1.5195, 0.944212], [8.285823, -0.0, 1.168453], [15.57376, 1.5195, 1.206812], [9.942238, 0.0, 3.404323], [2.515341, 1.5195, 3.410379], [5.099283, 0.0, 3.573707], [12.503908, 1.5195, 3.625281], [14.843493, 0.0, 3.618085], [7.559053, 1.5195, 3.590447], [5.052019, 0.0, 0.01432], [12.354915, 1.5195, 0.018298], [13.170861, 0.0, 4.571819], [5.798531, 1.5195, 4.563366], [14.681985, -0.0, 1.752213], [7.394393, 1.5195, 1.723624], [3.406225, 0.0, 2.856964], [10.83089, 1.5195, 2.849446]]}}], "superlattice": {"thicknesses_A": {"β-Al₀.₂₅Ga₁.₇₅O₃": 14.0, "β-Al₀.₇₅Ga₁.₂₅O₃": 13.7}, "atoms_held": [1, 4, 7, 10, 13, 16, 19, 22, 25, 28, 31, 34, 37, 40, 43, 46, 49, 52, 55, 58, 61, 64, 67, 70, 73, 76, 79, 82, 85, 88, 91, 94, 97, 100, 103, 106, 109, 112, 115, 118], "structure_before_relaxing_A": {"symbols": ["O", "O", "O", "O", "O", "O", "O", "O", "O", "O", "O", "O", "O", "O", "O", "O", "O", "O", "O", "O", "O", "O", "O", "O", "O", "O", "O", "O", "O", "O", "O", "O", "O", "O", "O", "O", "Al", "Al", "Al", "Ga", "Ga", "Ga", "Ga", "Ga", "Ga", "Ga", "Ga", "Ga", "Ga", "Ga", "Ga", "Ga", "Ga", "Ga", "Ga", "Ga", "Ga", "Ga", "Ga", "Ga", "O", "O", "O", "O", "O", "O", "O", "O", "O", "O", "O", "O", "O", "O", "O", "O", "O", "O", "O", "O", "O", "O", "O", "O", "O", "O", "O", "O", "O", "O", "O", "O", "O", "O", "O", "O", "Al", "Al", "Al", "Al", "Al", "Al", "Al", "Al", "Al", "Ga", "Ga", "Ga", "Ga", "Ga", "Ga", "Ga", "Ga", "Ga", "Ga", "Ga", "Ga", "Ga", "Ga", "Ga"], "cell": [[14.736743, 0.0, 0.0], [0.0, 3.039, 0.0], [5.897551, 0.0, 27.702345]], "positions": [[3.368711, 0.0, 0.991434], [6.801673, 0.0, 5.644317], [10.234635, 0.0, 10.2972], [10.654506, 1.5195, 1.024085], [14.087468, 1.5195, 5.676968], [2.783687, 1.5195, 10.329851], [13.08203, 0.0, 1.016661], [1.778249, 0.0, 5.669544], [5.211211, 0.0, 10.322427], [5.683119, 1.5195, 0.95898], [9.116081, 1.5195, 5.611863], [12.549043, 1.5195, 10.264746], [8.193188, 0.0, 1.232656], [11.62615, 0.0, 5.885539], [15.059112, 0.0, 10.538422], [0.878764, 1.5195, 1.220274], [4.311726, 1.5195, 5.873157], [7.744688, 1.5195, 10.52604], [9.892253, 0.0, 3.465422], [13.325215, 0.0, 8.118305], [16.758177, 0.0, 12.771188], [2.59702, 1.5195, 3.422], [6.029982, 1.5195, 8.074883], [9.462944, 1.5195, 12.727766], [5.134823, 0.0, 3.61963], [8.567785, 0.0, 8.272513], [12.000747, 0.0, 12.925396], [12.437249, 1.5195, 3.636368], [15.870211, 1.5195, 8.289251], [4.56643, 1.5195, 12.942134], [14.863628, 0.0, 3.646356], [3.559847, 0.0, 8.299239], [6.992809, 0.0, 12.952122], [7.541167, 1.5195, 3.656634], [10.974129, 1.5195, 8.309517], [14.407091, 1.5195, 12.9624], [5.032664, 0.0, 0.010195], [8.465626, 0.0, 4.663078], [11.898588, 0.0, 9.315961], [12.402279, 1.5195, 0.020639], [1.098498, 1.5195, 4.673522], [4.53146, 1.5195, 9.326405], [13.109894, 0.0, 4.644942], [16.542856, 0.0, 9.297825], [5.239075, 0.0, 13.950708], [5.801501, 1.5195, 4.635885], [9.234463, 1.5195, 9.288768], [12.667425, 1.5195, 13.941651], [14.74413, 0.0, 1.785835], [3.440349, 0.0, 6.438718], [6.873311, 0.0, 11.091601], [7.320147, 1.5195, 1.794078], [10.753109, 1.5195, 6.446961], [14.186071, 1.5195, 11.099844], [3.464988, 0.0, 2.856293], [6.89795, 0.0, 7.509176], [10.330912, 0.0, 12.162059], [10.758251, 1.5195, 2.89046], [14.191213, 1.5195, 7.543343], [2.887432, 1.5195, 12.196226], [13.66578, 0.0, 14.94814], [17.110916, 0.0, 19.529372], [5.819309, 0.0, 24.110604], [6.247945, 1.5195, 14.936411], [9.693081, 1.5195, 19.517643], [13.138217, 1.5195, 24.098875], [8.588308, 0.0, 14.911969], [12.033444, 0.0, 19.493201], [15.47858, 0.0, 24.074433], [16.026105, 1.5195, 14.902861], [4.734498, 1.5195, 19.484093], [8.179634, 1.5195, 24.065325], [3.847966, 0.0, 15.127102], [7.293102, 0.0, 19.708334], [10.738238, 0.0, 24.289566], [11.135903, 1.5195, 15.165461], [14.581039, 1.5195, 19.746693], [18.026175, 1.5195, 24.327925], [5.504381, 0.0, 17.362972], [8.949517, 0.0, 21.944204], [12.394653, 0.0, 26.525436], [12.814227, 1.5195, 17.369028], [16.259363, 1.5195, 21.95026], [19.704499, 1.5195, 26.531492], [15.398169, 0.0, 17.532356], [18.843305, 0.0, 22.113588], [7.551698, 0.0, 26.69482], [8.066051, 1.5195, 17.58393], [11.511187, 1.5195, 22.165162], [14.956323, 1.5195, 26.746394], [10.405636, 0.0, 17.576734], [13.850772, 0.0, 22.157966], [17.295908, 0.0, 26.739198], [17.857939, 1.5195, 17.549096], [6.566332, 1.5195, 22.130328], [10.011468, 1.5195, 26.71156], [15.350905, 0.0, 13.972969], [4.059298, 0.0, 18.554201], [7.504434, 0.0, 23.135433], [7.917058, 1.5195, 13.976947], [11.362194, 1.5195, 18.558179], [14.80733, 1.5195, 23.139411], [8.733004, 0.0, 18.530468], [12.17814, 0.0, 23.1117], [15.623276, 0.0, 27.692932], [16.097417, 1.5195, 18.522015], [19.542553, 1.5195, 23.103247], [8.250946, 1.5195, 27.684479], [10.244128, 0.0, 15.710862], [13.689264, 0.0, 20.292094], [17.1344, 0.0, 24.873326], [17.693279, 1.5195, 15.682273], [6.401672, 1.5195, 20.263505], [9.846808, 1.5195, 24.844737], [13.705111, 0.0, 16.815613], [17.150247, 0.0, 21.396845], [5.85864, 0.0, 25.978077], [6.393033, 1.5195, 16.808095], [9.838169, 1.5195, 21.389327], [13.283305, 1.5195, 25.970559]]}, "structure_after_relaxing_A": {"symbols": ["O", "O", "O", "O", "O", "O", "O", "O", "O", "O", "O", "O", "O", "O", "O", "O", "O", "O", "O", "O", "O", "O", "O", "O", "O", "O", "O", "O", "O", "O", "O", "O", "O", "O", "O", "O", "Al", "Al", "Al", "Ga", "Ga", "Ga", "Ga", "Ga", "Ga", "Ga", "Ga", "Ga", "Ga", "Ga", "Ga", "Ga", "Ga", "Ga", "Ga", "Ga", "Ga", "Ga", "Ga", "Ga", "O", "O", "O", "O", "O", "O", "O", "O", "O", "O", "O", "O", "O", "O", "O", "O", "O", "O", "O", "O", "O", "O", "O", "O", "O", "O", "O", "O", "O", "O", "O", "O", "O", "O", "O", "O", "Al", "Al", "Al", "Al", "Al", "Al", "Al", "Al", "Al", "Ga", "Ga", "Ga", "Ga", "Ga", "Ga", "Ga", "Ga", "Ga", "Ga", "Ga", "Ga", "Ga", "Ga", "Ga"], "cell": [[14.736743, 0.0, 0.0], [0.0, 3.039, 0.0], [5.897551, 0.0, 27.702345]], "positions": [[3.383432, -0.0, 0.997379], [6.801673, 0.0, 5.644317], [10.228486, -0.0, 10.306596], [10.603272, 1.5195, 1.028297], [14.087468, 1.5195, 5.676968], [2.786044, 1.5195, 10.328018], [13.050043, -0.0, 1.039844], [1.778249, 0.0, 5.669544], [5.212677, 0.0, 10.322138], [5.715231, 1.5195, 0.967163], [9.116081, 1.5195, 5.611863], [12.549345, 1.5195, 10.261859], [8.247086, 0.0, 1.212617], [11.62615, 0.0, 5.885539], [15.060476, -0.0, 10.53846], [0.868025, 1.5195, 1.227017], [4.311726, 1.5195, 5.873157], [7.741933, 1.5195, 10.515657], [9.89424, -0.0, 3.47412], [13.325215, 0.0, 8.118305], [16.766656, 0.0, 12.7648], [2.595173, 1.5195, 3.421672], [6.029982, 1.5195, 8.074883], [9.409338, 1.5195, 12.745978], [5.133714, -0.0, 3.624767], [8.567785, 0.0, 8.272513], [11.967939, 0.0, 12.920317], [12.435339, 1.5195, 3.635915], [15.870211, 1.5195, 8.289251], [4.597979, 1.5195, 12.917071], [14.860951, -0.0, 3.648545], [3.559847, 0.0, 8.299239], [7.044585, 0.0, 12.945687], [7.546534, 1.5195, 3.648233], [10.974129, 1.5195, 8.309517], [14.394581, 1.5195, 12.95812], [5.055841, -0.0, 0.022806], [8.465626, 0.0, 4.663078], [11.897538, -0.0, 9.319031], [12.357647, 1.5195, 0.048472], [1.098498, 1.5195, 4.673522], [4.532542, 1.5195, 9.325244], [13.108871, -0.0, 4.645482], [16.542856, 0.0, 9.297825], [5.284438, 0.0, 13.920595], [5.802933, 1.5195, 4.632684], [9.234463, 1.5195, 9.288768], [12.646564, 1.5195, 13.929599], [14.727955, -0.0, 1.788816], [3.440349, 0.0, 6.438718], [6.876465, 0.0, 11.087742], [7.366394, 1.5195, 1.779892], [10.753109, 1.5195, 6.446961], [14.185803, 1.5195, 11.093633], [3.465568, -0.0, 2.863306], [6.89795, 0.0, 7.509176], [10.286628, -0.0, 12.175328], [10.754673, 1.5195, 2.892972], [14.191213, 1.5195, 7.543343], [2.902626, 1.5195, 12.193219], [13.65183, 0.0, 14.942793], [17.110916, 0.0, 19.529372], [5.825779, 0.0, 24.101142], [6.30293, 1.5195, 14.93049], [9.693081, 1.5195, 19.517643], [13.135942, 1.5195, 24.10073], [8.62652, 0.0, 14.88494], [12.033444, 0.0, 19.493201], [15.477614, -0.0, 24.074886], [15.992785, 1.5195, 14.894626], [4.734498, 1.5195, 19.484093], [8.179498, 1.5195, 24.067158], [3.791058, -0.0, 15.146248], [7.293102, 0.0, 19.708334], [10.7367, 0.0, 24.289068], [11.150297, 1.5195, 15.160235], [14.581039, 1.5195, 19.746693], [18.028873, 1.5195, 24.339004], [5.502661, 0.0, 17.353228], [8.949517, 0.0, 21.944204], [12.383043, -0.0, 26.530935], [12.81666, 1.5195, 17.370069], [16.259363, 1.5195, 21.95026], [19.762092, 1.5195, 26.513662], [15.399528, 0.0, 17.528351], [18.843305, 0.0, 22.113588], [7.586189, -0.0, 26.700444], [8.068017, 1.5195, 17.583692], [11.511187, 1.5195, 22.165162], [14.919561, 1.5195, 26.774671], [10.408492, 0.0, 17.574675], [13.850772, 0.0, 22.157966], [17.241793, -0.0, 26.746427], [17.852013, 1.5195, 17.557343], [6.566332, 1.5195, 22.130328], [10.022864, 1.5195, 26.715675], [15.326462, 0.0, 13.960328], [4.059298, 0.0, 18.554201], [7.505696, 0.0, 23.131686], [7.966056, 1.5195, 13.947486], [11.362194, 1.5195, 18.558179], [14.806613, 1.5195, 23.141116], [8.733582, 0.0, 18.529453], [12.17814, 0.0, 23.1117], [15.574722, -0.0, 27.723923], [16.095762, 1.5195, 18.526127], [19.542553, 1.5195, 23.103247], [8.273281, 1.5195, 27.697382], [10.263138, 0.0, 15.707699], [13.689264, 0.0, 20.292094], [17.131179, -0.0, 24.878798], [17.645318, 1.5195, 15.696436], [6.401672, 1.5195, 20.263505], [9.847112, 1.5195, 24.850407], [13.705061, 0.0, 16.809329], [17.150247, 0.0, 21.396845], [5.905801, 0.0, 25.964596], [6.397062, 1.5195, 16.80353], [9.838169, 1.5195, 21.389327], [13.265519, 1.5195, 25.974053]]}}, "run_times": ["r²SCAN relaxation of a strained layer in the DFT code, 2 runs (20 atoms): 32 to 46 s each on 16 vCPUs (AMD EPYC, Intel Xeon).", "r²SCAN bands and permittivity of a strained layer in the DFT code, 2 runs (20 atoms): 166 to 239 s each on 16 vCPUs (AMD EPYC).", "r²SCAN, HSE06, dielectric-dependent hybrid and spin–orbit levels of a strained layer in the DFT code, 2 runs (20 atoms): 38 to 39 s each on 16 vCPUs (AMD EPYC).", "r²SCAN relaxation of the superlattice (120 atoms): 79 s on 16 vCPUs (Intel Xeon)."]}